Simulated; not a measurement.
{"formula": "LiCrP2S6", "space_group": "C2/c", "property": "refractive index and optical absorption", "method": {"name": "r²SCAN+rVV10 by independent particles, moved to HSE06's gap, without excitons, local fields, phonons or spin–orbit coupling", "program": "dft", "known_error": "We have no test on magnets, and in our tests on 54 other crystals with direct gaps over 1.2 eV, it missed the refractive index measured below the gap by 3% on average."}, "notes": ["In a magnet one shift for all transitions is crude, and those within an ion's own shell, which colour many such crystals, are missing. Local fields would lower the index and the absorption most for light polarised perpendicular to its layers. In our tests on four layered semiconductors, that index less the one within the layers was 0.2 to 0.6 too high, so a large birefringence may be half the real one, and a small one many times too small or of the wrong sign.", "HSE06 can open a false gap in a magnetic chalcogenide, pnictide or intermetallic compound of V, Cr, Fe, Co or Ni that is really a metal, or make a real gap far too wide: in one of our tests three times the measured one.", "The onsets share the error of HSE06's gap. In our tests on 44 magnetic insulators of 3d metals, HSE06 missed the measured gap, mostly an edge of absorption, by 0.7 eV on average, and was usually too wide.", "The remaining notes are on the crystal's structure and ground state.", "Without a U, the gap in r²SCAN+rVV10 of a compound with moments on an open d shell can be several times too narrow.", "r²SCAN+rVV10 can choose the wrong magnetic order, or give one to a crystal that really has none."], "structure": {"cell": {"a": 6.778, "b": 10.339, "c": 11.69, "beta": 94.69}, "sites": [["Li", "4e", 0, 0.1508, 0.25], ["Cr", "4e", 0, 0.5126, 0.25], ["P", "8f", 0.1492, 0.1638, 0.7188], ["S", "8f", 0.149, 0.3309, 0.6274], ["S", "8f", 0.1559, 0.3453, 0.1396], ["S", "8f", 0.1947, 0.0043, 0.6241]], "relaxed_in": "r²SCAN+rVV10", "starting_structure": "a guess, made by putting other elements into another crystal's structure, and relaxing or resizing it with learned potentials"}, "values": {"refractive_index_at_long_wavelengths": 2.41, "electronic_permittivity": 5.83, "refractive_index_at_589_nm": 2.56, "refractive_index_at_589_nm_by_polarisation": {"at 8° from c": 2.42, "nearly perpendicular to the bc plane": 2.56, "along b": 2.69}, "birefringence_at_long_wavelengths": 0.216, "birefringence_at_589_nm": 0.272, "abbe_number": 12, "onset_of_direct_absorption_at_1_per_μm_eV": 3.11, "onset_above_band_gap_eV": 0.07, "onset_of_direct_absorption_at_10_per_μm_eV": 3.39, "direct_absorption_at_589_nm_per_μm": 0, "efficiency_of_an_ideal_solar_cell_0.5_μm_thick_by_direct_absorption_percent": 3.5}, "ground_state": {"method": "r²SCAN+rVV10", "program": "dft", "energy_above_hull_meV_per_atom": 0, "magnetic_order": "antiferromagnetic"}, "notes_on_the_results": {"notes": ["Every transition is moved up by 0.77 eV, which makes the least direct gap 3.04 eV, as in HSE06. That is also its band gap.", "The transition across r²SCAN+rVV10's least direct gap is weak: its Kane energy 2|p|²/m is 0.12 eV, as a mean over polarisations. The first transition at that point whose mean Kane energy is 1 eV or more lies 1.04 eV higher.", "Some polarisation reaches 1 per μm at 3.06 eV, and at 3.19 eV all of them do, a spread of 0.13 eV. The first polarisation lies at 41° from b and the last at 20° from c, 57° apart.", "Up to 10 eV, the mean ε₂, smoothed by 0.1 eV, has peaks of 7.0 at 6.2 eV and 7.2 at 9.4 eV.", "Sunlight (AM1.5G) offers 1.6 mA/cm² above the band gap of 3.04 eV, of which a film 500 nm thick on a mirror, with no reflection at its front, absorbs 1.4. With only the radiative loss of a perfect absorber with that gap, a film's efficiency would be 3.5%."]}, "run_times": {"this_property": ["HSE06 single point with band energies (40 atoms, 8 k-points, bands at 5 k-points, spin-polarised): 67 s on 32 vCPUs (Intel Xeon).", "r²SCAN+rVV10 single point with independent-particle optics (40 atoms, 64 k-points, 32-point k-mesh for the optics, 302 bands, k·p interpolation between the k-points, spin-polarised): 2.7 min on 16 vCPUs (AMD EPYC).", "r²SCAN+rVV10 single point with independent-particle optics (40 atoms, 64 k-points, 1 k-point for the optics, 84 empty bands, spin-polarised): 2.7 min on 16 vCPUs (AMD EPYC).", "Together these used 2.0 vCPU-hours."]}}